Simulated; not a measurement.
{"fragment": "NH2N", "formula": "H2N2", "face": "Ru(10-15)", "about": "Part of a network of reactions for the thermal atomic layer deposition of Ru on itself. The slab was cut from the crystal at rev-vdW-DF2's lattice (a = 2.711, c = 4.276 Å), and is 7.2 Å thick, with its lowest 50% of atoms held. It has narrow (0001) terraces, between steps of both close-packed sorts. In rev-vdW-DF2's tests of this slab with Cl, CO and an adatom, a finer k-mesh than the energies' moved an energy of adsorption by up to 0.01 eV (0.6%), a wider cell (where the site was the same) by 0.01 eV (0.6%), and more held layers by 0.13 eV (7.0%), where the percentages are of those energies' mean size.", "method": "Plane-wave PAW DFT. rev-vdW-DF2 made the structures and vibrations, from starts that learned potentials proposed, and r²SCAN+rVV10, optB88-vdW and RPBE are single points on those structures. optB88-vdW is close kin to rev-vdW-DF2, so their agreement shows little, and RPBE has no dispersion, so it binds large fragments too weakly. A star marks what is adsorbed. Each fragment is alone in its cell on a clean face, where a film that grows is crowded and rough. Energies are electronic, with no zero-point energy unless they say so. The slab is Ru80, with its lowest 40 atoms held, in a cell of 1.35 nm² by 22.5 Å, with a dipole correction. Its k-mesh is 2×2 shifted for structures and 3×3 for energies, which are extrapolated from a Gaussian smearing of 0.2 eV. Each energy had a search for lower electronic states. rev-vdW-DF2's also tested for a magnet, and the other methods have spin only where it found one. Free molecules and solids were relaxed in rev-vdW-DF2 too, in cells and meshes of their own, and each method has one cutoff for them and the slab. Atoms count as bonded within 1.22 times the sum of their covalent radii plus 0.1 Å, and hollows of different stacking aren't told apart. Wavenumbers are with the slab held still, so by the reduced mass the stretch of a bond to one of its atoms is too low, by up to about half where that atom is much the lighter.", "search": "The learned potential PET-MAD relaxed 40 starts, which were made by docking it at random sites. It then tried 16 changes to the lowest. Another learned potential relaxed 96 more starts. DFT relaxed 5 of the proposed structures.", "known_errors": ["Against 9 binding energies of H, O and small molecules on Ru, Rh and Ir, derived from measurements, the mean absolute error was 0.33 eV (29% of the mean size) in rev-vdW-DF2, 0.49 (43%) in r²SCAN+rVV10, 0.33 (29%) in optB88-vdW and 0.29 (25%) in RPBE. In rev-vdW-DF2, all of them were too strong. RPBE's error is mostly that of NH₃ and two alkanes, which it binds too weakly or not at all. In rev-vdW-DF2, 7 differences between them of over 0.2 eV (0.61 on average) were 25% off, and 100% had the right sign. So rev-vdW-DF2 missed our pass mark (0.2 eV and 25%, with differences under 50% off and 85% right in sign). Trends between faces are barely tested. No measured case had a halogen, a precursor or a large ligand, or was on Mo or a compound.", "A random 75 early fragments were searched again, about three times as hard and from another seed. In rev-vdW-DF2 that found a state over 0.1 eV lower (3% of a mean formation energy) in 6 of them, by at most 0.8 eV. The larger ones among them had had about 50 to 65 starts on PET-MAD, where later ones have 112."], "formation_energy_eV": {"reaction": "2 NH3(g) → NH2N* + 2 H2(g)", "rev-vdW-DF2": 0.42, "r²SCAN+rVV10": 0.49, "optB88-vdW": 0.47, "RPBE": 1.5, "range": "1.08 eV, 150% of their mean size (0.07 eV without RPBE)", "signs": "agree"}, "in_rev-vdW-DF2": {"bonded": "N to 4 Ru; N to 1 Ru", "bonds_to_the_slab_Å": {"N1–Ru(s)": [2.13, 2.13, 2.23, 2.23], "N2–Ru(s)": [2.24]}, "own_bonds_Å": {"N1–N2": 1.46, "N2–H3": 1.03, "N2–H4": 1.03}, "bader_charge_e": -0.62, "bader_charges_e": {"N1": -0.71, "N2": -0.68, "H3": 0.38, "H4": 0.38}, "work_function_eV": {"clean": 4.87, "with_it": 4.52}, "d_band_centre_of_the_bonded_atoms_when_clean_eV": -1.45, "largest_move_of_a_slab_atom_Å": 0.07, "wavenumbers_cm-1": "191 254 355 356 413 578 794 1038 1165 1526 3261 3362", "poses_and_their_eV_above_it_on_the_structures_mesh": [["N to 4 Ru; N to 1 Ru", 0.0], ["N to 3 Ru; N to 1 Ru", 0.04], ["N to 2 Ru; N to 1 Ru", 0.17], ["N to 3 Ru", 0.21], ["N to 2 Ru", 0.28]], "structure_Å": "N1 0.00 0.00 0.08; N2 -1.17 -0.13 0.95; H3 -1.08 -0.97 1.53; H4 -1.26 0.72 1.53; Ru(s) -0.60 1.30 -1.50; Ru(s) -0.31 -1.40 -1.49; Ru(s) 1.62 1.52 -0.14; Ru(s) 1.91 -1.14 -0.14; Ru(s) -2.68 -0.29 -0.69"}, "run_times": ["a search for a fragment's poses with the learned potential PET-MAD (84 atoms): 241 s on 16 vCPUs (AMD EPYC).", "relaxations with a learned potential, and not DFT (84 atoms): 10 s on one shared H100.", "rev-vdW-DF2 relaxation of a slab, 6 runs (80 to 84 atoms): 45 to 220 s each on 16 vCPUs (AMD EPYC, Intel Xeon).", "rev-vdW-DF2 single point on a slab, with a search for lower electronic states, 4 runs (80 to 84 atoms): 29 to 615 s each on 16 vCPUs (AMD EPYC, Intel Xeon).", "r²SCAN+rVV10 single point on a slab, with a search for lower electronic states, 2 runs (80 to 84 atoms): 156 to 204 s each on 16 vCPUs (AMD EPYC).", "optB88-vdW single point on a slab, with a search for lower electronic states, 2 runs (80 to 84 atoms): 54 to 181 s each on 16 vCPUs (AMD EPYC, Intel Xeon).", "RPBE single point on a slab, with a search for lower electronic states, 2 runs (80 to 84 atoms): 37 to 124 s each on 16 vCPUs (AMD EPYC, Intel Xeon).", "rev-vdW-DF2 force constants of an adsorbate by finite differences in the DFT code (84 atoms): 535 s on 16 vCPUs (AMD EPYC)."]}